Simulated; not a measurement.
{"material": "amorphous SiO₂/largely crystalline HfO₂ with an oxide layer of 75% Gd and 25% B", "family": "dipole layers between amorphous silica and largely crystalline hafnia", "design": {"dopant": "B", "codopant": "Gd", "share": 75}, "added_cations_1e14_per_cm2": {"B": 1.81, "Gd": 5.44}, "method": "Learned potentials made this structure. NEP89 quenched the two films, and PET-MAD relaxed them, and then, with every mass set to 25 u, melted the middle of the stack at 5000 K, held it at 3200 K for 4.5 ps, cooled it to 1400 K in 9 ps and then to 100 K, and relaxed it. r²SCAN in VASP at 420 eV (PAW, Γ point, dipole correction) then relaxed it for up to 12 steps, towards 0.12 eV/Å. Atoms tagged 0 stayed where the potentials put them, and those tagged 2 moved as one body. A threshold shift is the vacuum step of a blank, which is the same stack with a layer of HfO₂, less this stack's. The learned potential is poor for open 4f shells, so it melted Y in place of Gd, and only the DFT relaxation tells the two apart. There Gd is trivalent, with its 4f electrons held in the core, so their levels are left out of the gap. Our DFT code has no PAW file of Eu, Gd or Yb with 4f in the core, so VASP calculated these cells. The undoped ones are our DFT code's.", "check_against_measurements": "This method missed its check: for six elements, differences between mean shifts were 0.32 V off, where 0.25 was allowed and predicting no change gives 0.44. That supports a large change's direction, and not its size. The other quantities are unchecked. No measured shift was compared for B. Measured with Gd alone, in other stacks: about −0.35 V from a cap of unknown dose, though +0.11 V without the gate's silicon overlayer (Caraveo-Frescas et al., Applied Physics Letters, 2012).", "limits": "There is no silicon channel, gate metal or fixed charge, and the layer was put at the interface by hand. The potentials have no explicit long-range electrostatics. PET-MAD's energies favour large dipoles more than r²SCAN's do, so it probably exaggerates differences between layers. The slab's free faces can set its gap. The melt's height is fixed by an assumed volume for each oxide, which the added thickness mostly repeats.", "note": "This is one small glass. Its step scatters from glass to glass by 0.6 to 1.2 V, depending on the layer, so only the mean of many is a prediction. A state's shares are of its weight inside VASP's PAW spheres, and another division would give other shares.", "zero_of_the_shifts": "The blank only adds HfO₂ to HfO₂, which should shift nothing, yet its vacuum step lies 0.26 ± 0.05 V from that of the stack with no layer, for an unknown cause. So the zero of these shifts is unsure by about that much, and those from the blank were mostly more negative than the measured ones.", "threshold_shift_of_all_cells_V": {"mean": -0.361, "standard_error": 0.087, "cells": 128, "mean_from_the_stack_with_no_layer": -0.096}, "r2SCAN": {"vacuum_step_hafnia_less_silica_eV": -1.286, "slab_gap_eV": 4.534, "highest_filled_state_shares": {"O": 0.94, "Si": 0.0, "Hf": 0.04, "B": 0.0, "Gd": 0.02}, "lowest_empty_state_shares": {"O": 0.14, "Si": 0.0, "Hf": 0.85, "B": 0.0, "Gd": 0.01}, "threshold_shift_V": -0.322, "largest_force_left_eV_per_angstrom": 0.683, "dopants": {"B": {"effective_coordination_number": 2.98, "oxygen_bond_angstrom": 1.362, "share_of_its_oxygens_on_Si": 0.33, "share_of_its_oxygens_on_Hf": 0.33}, "Gd": {"effective_coordination_number": 4.76, "oxygen_bond_angstrom": 2.244, "share_of_its_oxygens_on_Si": 0.21, "share_of_its_oxygens_on_Hf": 0.67}}, "Si_O_Si_bridges": 44, "oxygens_on_one_Si": 8, "O_O_bonds": 0}, "structure_from_the_learned_potentials": {"cell_angstrom": [10.5, 10.5, 29.0], "elements": "O O O Si O Si O Si O O O Si Si O Si O Si O O Si O O O Si Si O O O Si Si O Si O Si O Si O Si O Si O O Si O Si O O O O Si O O O O O O O O O O Si O Si O Si O O O O O Si O Hf Hf O Hf O O O O O O Hf O Hf Hf O Hf O Hf O O O O O Hf Hf Hf O O Hf O Hf O O O O Hf Hf O O O Hf O O O Hf O O Hf O O O Hf O O O O O O Hf O Hf O O O Hf O O Hf O O Hf O O B Gd Gd Gd O Gd O O B O O O O O Gd O Gd O O", "tags": "11101001101000111110100100000011100101010110010010110101001111001000111022211212212212111122111211121212112121212212112221222121211121221212122111111111111111111111", "positions_angstrom": [[2.793, 5.766, 10.058], [4.788, 1.99, 12.102], [4.48, 0.4, 9.893], [3.048, 6.274, 8.548], [4.552, 7.243, 14.441], [3.704, 4.766, 6.083], [3.866, 1.414, 7.593], [4.592, 0.536, 11.518], [0.565, 9.384, 12.331], [5.513, 8.206, 5.468], [7.1, 7.019, 15.268], [8.765, 9.824, 6.401], [5.03, 0.634, 8.41], [2.208, 0.648, 5.644], [2.092, 9.326, 11.787], [5.908, 10.165, 11.963], [5.687, 7.377, 9.11], [8.382, 8.936, 11.504], [8.365, 1.669, 9.966], [8.962, 6.721, 6.592], [9.8, 5.493, 17.934], [8.94, 5.704, 7.872], [10.147, 10.12, 5.556], [2.986, 7.645, 14.165], [7.987, 1.631, 8.387], [7.657, 6.452, 5.621], [0.04, 3.918, 9.029], [5.44, 9.821, 7.518], [5.764, 9.775, 5.911], [8.961, 4.293, 8.668], [3.155, 0.01, 12.134], [6.757, 8.848, 11.513], [1.31, 1.465, 8.903], [3.611, 1.467, 5.993], [2.461, 5.691, 5.48], [6.071, 7.835, 14.285], [8.666, 0.412, 7.59], [9.565, 1.145, 10.884], [1.766, 6.825, 7.727], [1.064, 10.367, 9.173], [6.324, 6.992, 7.665], [7.846, 4.392, 9.89], [3.423, 4.421, 10.744], [6.371, 1.542, 8.46], [6.106, 6.777, 6.06], [9.177, 0.677, 12.373], [8.414, 3.063, 7.738], [5.112, 5.533, 5.657], [1.991, 9.415, 10.138], [1.471, 6.856, 6.118], [6.276, 8.638, 9.956], [10.166, 10.41, 9.998], [4.819, 0.511, 5.316], [3.216, 4.527, 12.364], [8.879, 8.308, 6.997], [4.944, 4.059, 10.282], [3.632, 4.993, 7.703], [3.628, 3.132, 5.67], [2.746, 8.053, 12.591], [0.169, 2.336, 11.096], [9.453, 9.558, 12.593], [6.079, 6.245, 10.177], [1.202, 9.896, 6.063], [1.726, 8.403, 5.583], [6.421, 4.748, 10.686], [1.096, 9.805, 7.667], [4.09, 7.516, 8.746], [7.354, 10.024, 5.584], [6.513, 4.524, 12.269], [2.438, 3.274, 10.198], [0.994, 2.802, 9.758], [10.402, 6.494, 5.85], [4.259, 9.32, 23.25], [9.516, 9.315, 23.262], [5.405, 0.567, 23.684], [3.203, 9.25, 19.476], [4.413, 3.988, 19.651], [0.479, 2.315, 21.865], [1.942, 2.474, 17.931], [5.731, 5.819, 21.865], [5.402, 4.07, 23.679], [7.386, 9.474, 17.979], [4.255, 5.816, 23.249], [8.261, 2.315, 21.679], [5.914, 0.559, 18.481], [1.596, 0.567, 22.147], [7.154, 0.547, 20.077], [0.495, 7.365, 18.072], [9.724, 7.398, 16.405], [8.502, 5.809, 19.618], [0.482, 9.317, 21.867], [8.257, 5.819, 21.678], [1.882, 0.465, 19.748], [7.024, 4.109, 16.236], [1.924, 4.003, 20.077], [1.591, 7.566, 22.143], [5.981, 4.12, 18.087], [3.306, 2.295, 19.552], [7.188, 7.602, 20.011], [2.965, 0.572, 23.623], [0.473, 0.768, 18.008], [0.158, 7.561, 23.677], [0.653, 4.075, 18.545], [5.401, 7.567, 23.68], [3.037, 3.401, 14.855], [7.263, 2.17, 18.04], [8.22, 0.567, 23.64], [3.348, 5.803, 19.483], [4.256, 2.316, 23.252], [9.954, 0.736, 16.259], [3.004, 5.814, 21.66], [9.644, 0.668, 19.651], [1.593, 4.065, 22.145], [3.01, 9.328, 21.662], [6.078, 9.357, 14.907], [5.736, 9.32, 21.87], [8.529, 2.36, 19.621], [9.718, 4.37, 15.25], [2.962, 4.068, 23.618], [9.513, 2.313, 23.262], [0.476, 5.814, 21.862], [9.679, 7.47, 19.644], [8.216, 7.568, 23.635], [6.847, 4.068, 22.161], [0.158, 4.064, 23.679], [2.262, 8.421, 17.525], [3.009, 2.315, 21.661], [1.838, 5.702, 18.093], [2.962, 7.569, 23.612], [9.693, 4.075, 20.009], [8.65, 9.307, 19.587], [7.34, 5.906, 17.95], [9.511, 5.813, 23.261], [4.716, 2.225, 17.803], [8.215, 4.066, 23.635], [8.265, 9.325, 21.679], [8.507, 5.751, 16.137], [0.163, 0.564, 23.682], [4.362, 7.57, 19.719], [6.851, 0.568, 22.164], [10.218, 9.335, 18.096], [5.736, 2.317, 21.871], [6.846, 7.568, 22.162], [7.104, 4.098, 19.878], [4.44, 0.614, 19.872], [6.12, 0.257, 15.024], [8.762, 9.426, 16.025], [8.562, 2.458, 16.058], [1.523, 4.543, 13.993], [9.114, 9.035, 14.027], [5.871, 7.628, 18.152], [2.082, 0.083, 16.725], [9.853, 2.595, 17.957], [2.352, 9.264, 16.438], [7.327, 0.742, 15.441], [5.041, 1.075, 14.907], [2.65, 8.922, 15.157], [1.831, 7.647, 19.944], [6.416, 7.778, 12.705], [4.963, 3.52, 13.408], [4.676, 9.537, 17.933], [3.384, 1.738, 16.1], [2.031, 6.422, 14.55], [4.73, 5.706, 17.889]]}, "structure_after_r2SCAN": {"cell_angstrom": [10.5, 10.5, 29.0], "elements": "O O O Si O Si O Si O O O Si Si O Si O Si O O Si O O O Si Si O O O Si Si O Si O Si O Si O Si O Si O O Si O Si O O O O Si O O O O O O O O O O Si O Si O Si O O O O O Si O Hf Hf O Hf O O O O O O Hf O Hf Hf O Hf O Hf O O O O O Hf Hf Hf O O Hf O Hf O O O O Hf Hf O O O Hf O O O Hf O O Hf O O O Hf O O O O O O Hf O Hf O O O Hf O O Hf O O Hf O O B Gd Gd Gd O Gd O O B O O O O O Gd O Gd O O", "tags": "11101001101000111110100100000011100101010110010010110101001111001000111022211212212212111122111211121212112121212212112221222121211121221212122111111111111111111111", "positions_angstrom": [[2.832, 5.698, 10.032], [4.924, 1.911, 12.296], [4.553, 0.458, 9.937], [3.048, 6.274, 8.548], [4.56, 6.598, 13.866], [3.704, 4.766, 6.083], [3.866, 1.414, 7.593], [4.708, 0.517, 11.568], [0.741, 9.307, 12.178], [5.513, 8.206, 5.468], [7.045, 6.382, 14.823], [8.765, 9.824, 6.401], [5.03, 0.634, 8.41], [2.208, 0.648, 5.644], [2.255, 9.238, 11.628], [5.985, 10.048, 11.951], [5.674, 7.354, 9.085], [8.456, 8.984, 11.216], [8.402, 1.634, 9.974], [8.962, 6.721, 6.592], [9.684, 4.803, 17.378], [8.94, 5.704, 7.872], [10.147, 10.12, 5.556], [3.016, 7.19, 13.672], [7.987, 1.631, 8.387], [7.657, 6.452, 5.621], [0.04, 3.918, 9.029], [5.44, 9.821, 7.518], [5.764, 9.775, 5.911], [8.961, 4.293, 8.668], [3.268, -0.092, 12.154], [6.852, 8.805, 11.354], [1.308, 1.501, 8.853], [3.611, 1.467, 5.993], [2.461, 5.691, 5.48], [6.063, 7.262, 13.86], [8.666, 0.412, 7.59], [9.607, 1.121, 10.897], [1.766, 6.825, 7.727], [1.132, 10.403, 9.137], [6.324, 6.992, 7.665], [7.876, 4.387, 9.893], [3.502, 4.357, 10.69], [6.371, 1.542, 8.46], [6.106, 6.777, 6.06], [9.327, 0.53, 12.381], [8.414, 3.063, 7.738], [5.112, 5.533, 5.657], [2.147, 9.482, 10.014], [1.471, 6.856, 6.118], [6.298, 8.635, 9.839], [10.269, 10.426, 10.009], [4.819, 0.511, 5.316], [3.333, 4.463, 12.288], [8.879, 8.308, 6.997], [5.008, 3.948, 10.212], [3.632, 4.993, 7.703], [3.628, 3.132, 5.67], [2.904, 7.853, 12.177], [0.193, 2.346, 11.112], [9.611, 9.365, 12.337], [6.017, 6.187, 10.115], [1.202, 9.896, 6.063], [1.726, 8.403, 5.583], [6.435, 4.717, 10.638], [1.096, 9.805, 7.667], [4.09, 7.516, 8.746], [7.354, 10.024, 5.584], [6.57, 4.541, 12.218], [2.446, 3.227, 10.23], [1.003, 2.811, 9.738], [10.402, 6.494, 5.85], [4.143, 8.606, 22.634], [9.4, 8.601, 22.646], [5.29, -0.147, 23.068], [3.1, 8.553, 18.894], [4.294, 3.3, 19.067], [0.363, 1.601, 21.25], [1.775, 1.778, 17.375], [5.615, 5.105, 21.249], [5.286, 3.356, 23.063], [7.284, 8.798, 17.421], [4.139, 5.102, 22.634], [8.146, 1.601, 21.063], [5.747, -0.124, 17.86], [1.481, -0.147, 21.532], [6.997, -0.118, 19.459], [0.416, 6.663, 17.537], [9.69, 6.666, 15.832], [8.371, 5.091, 19.029], [0.366, 8.603, 21.251], [8.141, 5.105, 21.063], [1.748, -0.213, 19.23], [6.731, 3.412, 15.524], [1.808, 3.3, 19.479], [1.476, 6.852, 21.528], [5.81, 3.377, 17.516], [3.165, 1.594, 18.953], [7.07, 6.868, 19.392], [2.85, -0.142, 23.007], [0.362, 0.092, 17.492], [0.043, 6.847, 23.061], [0.508, 3.368, 17.977], [5.285, 6.853, 23.065], [2.88, 2.962, 14.546], [7.106, 1.49, 17.391], [8.104, -0.147, 23.025], [3.227, 5.086, 18.874], [4.14, 1.602, 22.636], [9.942, 0.054, 15.714], [2.888, 5.1, 21.045], [9.487, -0.032, 19.06], [1.477, 3.351, 21.529], [2.894, 8.614, 21.046], [5.93, 8.643, 14.717], [5.621, 8.606, 21.255], [8.364, 1.66, 19.003], [9.625, 3.721, 14.741], [2.846, 3.354, 23.002], [9.398, 1.599, 22.646], [0.361, 5.1, 21.246], [9.543, 6.761, 19.047], [8.1, 6.854, 23.02], [6.731, 3.354, 21.545], [0.042, 3.35, 23.064], [2.195, 7.676, 16.975], [2.893, 1.601, 21.045], [1.706, 4.987, 17.52], [2.846, 6.855, 22.997], [9.556, 3.362, 19.425], [8.535, 8.6, 19.001], [7.226, 5.096, 17.352], [9.395, 5.099, 22.645], [4.524, 1.553, 17.265], [8.1, 3.352, 23.019], [8.15, 8.611, 21.064], [8.45, 5.085, 15.621], [0.047, -0.15, 23.066], [4.225, 6.85, 19.099], [6.735, -0.146, 21.549], [10.139, 8.632, 17.547], [5.62, 1.603, 21.256], [6.73, 6.854, 21.546], [6.968, 3.368, 19.291], [4.299, -0.09, 19.268], [6.11, -0.473, 14.673], [8.746, 8.703, 15.523], [8.475, 1.747, 15.386], [1.431, 4.088, 13.55], [9.312, 8.432, 13.537], [5.761, 6.914, 17.501], [2.039, -0.604, 16.382], [9.693, 1.909, 17.378], [2.37, 8.62, 16.002], [7.402, -0.058, 14.754], [5.079, 0.358, 14.826], [2.816, 8.432, 14.739], [1.702, 6.938, 19.354], [6.57, 7.572, 12.378], [5.087, 3.628, 13.545], [4.552, 8.818, 17.385], [3.21, 1.068, 15.437], [1.926, 6.073, 13.977], [4.587, 4.973, 17.26]]}, "run_times": ["melt and quench of 2 cells with the learned potential PET-MAD, 64 runs (164 atoms): 2,567 to 9,556 s each on 4 vCPUs (AMD EPYC, Intel Xeon).", "r²SCAN relaxation in VASP, 128 runs (164 atoms): 756 to 5,720 s each on 16 vCPUs (AMD EPYC, Intel Xeon).", "HSE06 single point in VASP, 4 runs (164 atoms): 1,456 to 2,248 s each on 16 vCPUs (AMD EPYC, Intel Xeon)."]}